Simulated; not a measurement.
{"formula": "RhAuSb4", "space_group": "P2_1/c", "property": "Bader charges", "method": {"name": "r²SCAN, with Bader's analysis of the density", "program": "our DFT code", "known_error": "In our tests on over 100 crystals, our DFT code's and VASP's mean charges of an element differed by 0.01 e in the median, and by about 0.3 e at most, in perchlorates, where our DFT code's match a calculation with all the electrons."}, "notes": ["Sites are numbered by element in the order of the structure's list, and are given only where an element's atoms differ by 0.05 e or more.", "A Bader charge is not an oxidation state: in a salt it's usually smaller, and in an alloy it also counts how the atoms share the space.", "Our own script averages the atoms' charges, and gives any maximum of the density on a bond between two like atoms of a non-metal or metalloid to those atoms.", "Electrons between the atoms, as in an electride, count as an atom's unless the density has a maximum there.", "The values leave out spin–orbit coupling."], "structure": {"cell": {"a": 6.557, "b": 6.548, "c": 6.551, "beta": 90.19}, "sites": [["Rh", "2a", 0, 0, 0], ["Au", "2d", 0.5, 0, 0.5], ["Sb", "4e", 0.1111, 0.131, 0.632], ["Sb", "4e", 0.3633, 0.6188, 0.6167]], "relaxed_in": "r²SCAN", "starting_structure": "a calculated one from the Alexandria database"}, "values": {"mean_charges_e": {"Rh": -0.59, "Au": -0.71, "Sb": 0.33}, "charges_of_unlike_sites_e": {"Sb1": 0.29, "Sb2": 0.37}, "mean_basin_volumes_Å3": {"Rh": 19.6, "Au": 23.8, "Sb": 24.3}}, "ground_state": {"method": "r²SCAN", "program": "our DFT code", "energy_above_hull_meV_per_atom": 27, "magnetic_order": "none"}, "run_times": {"this_property": ["Our DFT code, r²SCAN single point with Bader charges (12 atoms, 320 k-points): 22 s on 16 vCPUs (AMD EPYC)."]}}